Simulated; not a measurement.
{"series": "Responses to fields and strains: Hf0.5Zr0.5O2 with n Ge on cation sites and n Ce on cation sites, in a cell of 32 formula units, stress-free", "what_changes": "the number n", "about": "These values are gathered from the members' own records, and the series may have further members that aren't given here. A pair of members is compared in the methods that have both. The methods disagree on it if two put it in opposite orders, each by more than any stated margin, and it's otherwise too close to tell if one is within that margin. Signs are counted likewise. A percentage is null where the mean size is within the margin. Agreement between methods doesn't show that they're right.", "quantities": [{"quantity": "the polar phase's mean static permittivity", "methods_and_checks": ["DFT, for one domain at 0 K, from structures that the learned potential PET-MAD proposed. Each functional has its own relaxations. Against measurements, the static permittivity of stress-free cells in r²SCAN+rVV10 had errors of −31 to +145% (8 values) in HfO2 and its alloys and −11 to +27% (6 values) in ZrO2 and its alloys."], "members": [{"member": "n = 0 (Hf16Zr16O64)", "r²SCAN+rVV10": 22.9, "r²SCAN": 23.6, "PBEsol": 24.2, "LDA": 22.7, "HSE06": 22.7}, {"member": "n = 1 (Hf15Zr15GeCeO64)", "r²SCAN+rVV10": 23.6, "r²SCAN": 24.4, "PBEsol": 24.9, "LDA": 23.4, "HSE06": 23.6}, {"member": "n = 2 (Hf14Zr14Ge2Ce2O64)", "r²SCAN+rVV10": 25.9, "r²SCAN": 27.1, "PBEsol": 27.1, "LDA": 25.5, "HSE06": 26.4}], "agreement": {"margin": 0.3, "all methods": {"on_each_member's_sign": {"agree": 3, "disagree": 0}, "on_each_pair's_order": {"agree": 3, "disagree": 0}}, "r²SCAN against r²SCAN+rVV10": {"on_each_member's_sign": {"agree": 3, "disagree": 0}, "on_each_pair's_order": {"agree": 3, "disagree": 0}, "mean_difference": 0.9, "mean_absolute_difference_as_percent_of_the_mean_size": 3.7, "mean_absolute_difference_in_changes_between_members_as_percent_of_their_mean_size": 16.7}, "PBEsol against r²SCAN+rVV10": {"on_each_member's_sign": {"agree": 3, "disagree": 0}, "on_each_pair's_order": {"agree": 3, "disagree": 0}, "mean_difference": 1.27, "mean_absolute_difference_as_percent_of_the_mean_size": 5.2, "mean_absolute_difference_in_changes_between_members_as_percent_of_their_mean_size": 3.3}, "LDA against r²SCAN+rVV10": {"on_each_member's_sign": {"agree": 3, "disagree": 0}, "on_each_pair's_order": {"agree": 3, "disagree": 0}, "mean_difference": -0.267, "mean_absolute_difference_as_percent_of_the_mean_size": 1.1, "mean_absolute_difference_in_changes_between_members_as_percent_of_their_mean_size": 6.7}, "HSE06 against r²SCAN+rVV10": {"on_each_member's_sign": {"agree": 3, "disagree": 0}, "on_each_pair's_order": {"agree": 3, "disagree": 0}, "mean_difference": 0.1, "mean_absolute_difference_as_percent_of_the_mean_size": 1.0, "mean_absolute_difference_in_changes_between_members_as_percent_of_their_mean_size": 23.3}}}, {"quantity": "the polar phase's e33, in C/m²", "methods_and_checks": ["DFT, for one domain at 0 K, from structures that the learned potential PET-MAD proposed. Each functional has its own relaxations. Signs are for an axis along the polarisation, as counted from the fluorite structure. This quantity wasn't checked against measurements in HfO2 or ZrO2."], "members": [{"member": "n = 0 (Hf16Zr16O64)", "r²SCAN+rVV10": -1.52, "r²SCAN": -1.37, "PBEsol": -1.44, "LDA": -1.61, "HSE06": -1.35}, {"member": "n = 1 (Hf15Zr15GeCeO64)", "r²SCAN+rVV10": -1.62, "r²SCAN": -1.48, "PBEsol": -1.53, "LDA": -1.71, "HSE06": -1.46}, {"member": "n = 2 (Hf14Zr14Ge2Ce2O64)", "r²SCAN+rVV10": -1.94, "r²SCAN": -1.79, "PBEsol": -1.8, "LDA": -2.05, "HSE06": -1.76}], "agreement": {"margin": 0.015, "all methods": {"on_each_member's_sign": {"agree": 3, "disagree": 0}, "on_each_pair's_order": {"agree": 3, "disagree": 0}}, "r²SCAN against r²SCAN+rVV10": {"on_each_member's_sign": {"agree": 3, "disagree": 0}, "on_each_pair's_order": {"agree": 3, "disagree": 0}, "mean_difference": 0.147, "mean_absolute_difference_as_percent_of_the_mean_size": 8.7, "mean_absolute_difference_in_changes_between_members_as_percent_of_their_mean_size": 2.4}, "PBEsol against r²SCAN+rVV10": {"on_each_member's_sign": {"agree": 3, "disagree": 0}, "on_each_pair's_order": {"agree": 3, "disagree": 0}, "mean_difference": 0.103, "mean_absolute_difference_as_percent_of_the_mean_size": 6.1, "mean_absolute_difference_in_changes_between_members_as_percent_of_their_mean_size": 14.3}, "LDA against r²SCAN+rVV10": {"on_each_member's_sign": {"agree": 3, "disagree": 0}, "on_each_pair's_order": {"agree": 3, "disagree": 0}, "mean_difference": -0.0967, "mean_absolute_difference_as_percent_of_the_mean_size": 5.7, "mean_absolute_difference_in_changes_between_members_as_percent_of_their_mean_size": 4.8}, "HSE06 against r²SCAN+rVV10": {"on_each_member's_sign": {"agree": 3, "disagree": 0}, "on_each_pair's_order": {"agree": 3, "disagree": 0}, "mean_difference": 0.17, "mean_absolute_difference_as_percent_of_the_mean_size": 10.0, "mean_absolute_difference_in_changes_between_members_as_percent_of_their_mean_size": 4.8}}}, {"quantity": "the polar phase's d33 with its plane clamped, in pm/V", "methods_and_checks": ["DFT, for one domain at 0 K, from structures that the learned potential PET-MAD proposed. Each functional has its own relaxations. Signs are for an axis along the polarisation, as counted from the fluorite structure. This quantity wasn't checked against measurements in HfO2 or ZrO2."], "members": [{"member": "n = 0 (Hf16Zr16O64)", "r²SCAN+rVV10": -3.88, "r²SCAN": -3.48, "PBEsol": -3.82, "LDA": -4.16, "HSE06": -3.32}, {"member": "n = 1 (Hf15Zr15GeCeO64)", "r²SCAN+rVV10": -4.22, "r²SCAN": -3.83, "PBEsol": -4.13, "LDA": -4.47, "HSE06": -3.68}, {"member": "n = 2 (Hf14Zr14Ge2Ce2O64)", "note": "Its own record lists a doubt. The polar phase's softest strain has a modulus of 61 GPa in r²SCAN+rVV10, 49 GPa in r²SCAN, 58 GPa in PBEsol, 70 GPa in LDA and 39 GPa in HSE06, so the constants d that involve it are uncertain.", "r²SCAN+rVV10": -5.19, "r²SCAN": -4.85, "PBEsol": -4.96, "LDA": -5.44, "HSE06": -4.73}], "agreement": {"margin": 0.05, "all methods": {"on_each_member's_sign": {"agree": 3, "disagree": 0}, "on_each_pair's_order": {"agree": 3, "disagree": 0}}, "r²SCAN against r²SCAN+rVV10": {"on_each_member's_sign": {"agree": 3, "disagree": 0}, "on_each_pair's_order": {"agree": 3, "disagree": 0}, "mean_difference": 0.377, "mean_absolute_difference_as_percent_of_the_mean_size": 8.5, "mean_absolute_difference_in_changes_between_members_as_percent_of_their_mean_size": 4.6}, "PBEsol against r²SCAN+rVV10": {"on_each_member's_sign": {"agree": 3, "disagree": 0}, "on_each_pair's_order": {"agree": 3, "disagree": 0}, "mean_difference": 0.127, "mean_absolute_difference_as_percent_of_the_mean_size": 2.9, "mean_absolute_difference_in_changes_between_members_as_percent_of_their_mean_size": 13.0}, "LDA against r²SCAN+rVV10": {"on_each_member's_sign": {"agree": 3, "disagree": 0}, "on_each_pair's_order": {"agree": 3, "disagree": 0}, "mean_difference": -0.26, "mean_absolute_difference_as_percent_of_the_mean_size": 5.9, "mean_absolute_difference_in_changes_between_members_as_percent_of_their_mean_size": 2.3}, "HSE06 against r²SCAN+rVV10": {"on_each_member's_sign": {"agree": 3, "disagree": 0}, "on_each_pair's_order": {"agree": 3, "disagree": 0}, "mean_difference": 0.52, "mean_absolute_difference_as_percent_of_the_mean_size": 11.7, "mean_absolute_difference_in_changes_between_members_as_percent_of_their_mean_size": 7.6}}}, {"quantity": "the tetragonal phase's mean static permittivity", "methods_and_checks": ["DFT, for one domain at 0 K, from structures that the learned potential PET-MAD proposed. Each functional has its own relaxations. Against measurements, the static permittivity of stress-free cells in r²SCAN+rVV10 had errors of −31 to +145% (8 values) in HfO2 and its alloys and −11 to +27% (6 values) in ZrO2 and its alloys."], "members": [{"member": "n = 0 (Hf16Zr16O64)", "r²SCAN+rVV10": 60.2, "r²SCAN": 77.3, "PBEsol": 63.4, "LDA": 46.2, "HSE06": 62.9}, {"member": "n = 1 (Hf15Zr15GeCeO64)", "r²SCAN+rVV10": 50.5, "r²SCAN": 68.3, "PBEsol": 51.1, "LDA": 36.9, "HSE06": 57.1}, {"member": "n = 2 (Hf14Zr14Ge2Ce2O64)", "note": "In r²SCAN the tetragonal cell has distorted with the cell's own period, and only 71% of the Hf and Zr that could have eight bonds keep them. That can halve its permittivity. The other methods are in a less distorted form.", "r²SCAN+rVV10": 32.4, "r²SCAN": 54.3, "PBEsol": 34.3, "LDA": 31.7, "HSE06": 32.4}], "agreement": {"margin": 0.5, "all methods": {"on_each_member's_sign": {"agree": 3, "disagree": 0}, "on_each_pair's_order": {"agree": 3, "disagree": 0}}, "r²SCAN against r²SCAN+rVV10": {"on_each_member's_sign": {"agree": 3, "disagree": 0}, "on_each_pair's_order": {"agree": 3, "disagree": 0}, "mean_difference": 18.9, "mean_absolute_difference_as_percent_of_the_mean_size": 39.7, "mean_absolute_difference_in_changes_between_members_as_percent_of_their_mean_size": 17.3}, "PBEsol against r²SCAN+rVV10": {"on_each_member's_sign": {"agree": 3, "disagree": 0}, "on_each_pair's_order": {"agree": 3, "disagree": 0}, "mean_difference": 1.9, "mean_absolute_difference_as_percent_of_the_mean_size": 4.0, "mean_absolute_difference_in_changes_between_members_as_percent_of_their_mean_size": 9.4}, "LDA against r²SCAN+rVV10": {"on_each_member's_sign": {"agree": 3, "disagree": 0}, "on_each_pair's_order": {"agree": 3, "disagree": 0}, "mean_difference": -9.43, "mean_absolute_difference_as_percent_of_the_mean_size": 19.8, "mean_absolute_difference_in_changes_between_members_as_percent_of_their_mean_size": 47.8}, "HSE06 against r²SCAN+rVV10": {"on_each_member's_sign": {"agree": 3, "disagree": 0}, "on_each_pair's_order": {"agree": 3, "disagree": 0}, "mean_difference": 3.1, "mean_absolute_difference_as_percent_of_the_mean_size": 6.5, "mean_absolute_difference_in_changes_between_members_as_percent_of_their_mean_size": 23.7}}}, {"quantity": "the monoclinic phase's mean static permittivity", "methods_and_checks": ["DFT, for one domain at 0 K, from structures that the learned potential PET-MAD proposed. Each functional has its own relaxations. Against measurements, the static permittivity of stress-free cells in r²SCAN+rVV10 had errors of −31 to +145% (8 values) in HfO2 and its alloys and −11 to +27% (6 values) in ZrO2 and its alloys."], "members": [{"member": "n = 0 (Hf16Zr16O64)", "r²SCAN+rVV10": 18.5, "r²SCAN": 18.8, "PBEsol": 19.4, "LDA": 18.5, "HSE06": 18.1}, {"member": "n = 1 (Hf15Zr15GeCeO64)", "r²SCAN+rVV10": 19.0, "r²SCAN": 19.5, "PBEsol": 19.9, "LDA": 18.9, "HSE06": 18.7}, {"member": "n = 2 (Hf14Zr14Ge2Ce2O64)", "r²SCAN+rVV10": 19.9, "r²SCAN": 20.1, "PBEsol": 20.7, "LDA": 19.5, "HSE06": 19.2}], "agreement": {"margin": 0.2, "all methods": {"on_each_member's_sign": {"agree": 3, "disagree": 0}, "on_each_pair's_order": {"agree": 3, "disagree": 0}}, "r²SCAN against r²SCAN+rVV10": {"on_each_member's_sign": {"agree": 3, "disagree": 0}, "on_each_pair's_order": {"agree": 3, "disagree": 0}, "mean_difference": 0.333, "mean_absolute_difference_as_percent_of_the_mean_size": 1.7, "mean_absolute_difference_in_changes_between_members_as_percent_of_their_mean_size": 21.4}, "PBEsol against r²SCAN+rVV10": {"on_each_member's_sign": {"agree": 3, "disagree": 0}, "on_each_pair's_order": {"agree": 3, "disagree": 0}, "mean_difference": 0.867, "mean_absolute_difference_as_percent_of_the_mean_size": 4.5, "mean_absolute_difference_in_changes_between_members_as_percent_of_their_mean_size": 7.1}, "LDA against r²SCAN+rVV10": {"on_each_member's_sign": {"agree": 3, "disagree": 0}, "on_each_pair's_order": {"agree": 3, "disagree": 0}, "mean_difference": -0.167, "mean_absolute_difference_as_percent_of_the_mean_size": 0.9, "mean_absolute_difference_in_changes_between_members_as_percent_of_their_mean_size": 28.6}, "HSE06 against r²SCAN+rVV10": {"on_each_member's_sign": {"agree": 3, "disagree": 0}, "on_each_pair's_order": {"agree": 3, "disagree": 0}, "mean_difference": -0.467, "mean_absolute_difference_as_percent_of_the_mean_size": 2.4, "mean_absolute_difference_in_changes_between_members_as_percent_of_their_mean_size": 28.6}}}]}